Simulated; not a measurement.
{"formula": "Ba2BiMnS5", "space_group": "Cmc2_1", "property": "orbital make-up of the electronic states", "method": {"name": "r²SCAN+rVV10, with Löwdin's projections of the states", "program": "our DFT code", "known_error": "In our tests on 61 crystals, our DFT code and VASP agreed within 0.05 eV on a centre and 1 point on a share nine times in ten, but another choice of orbitals often changes a share by 10 to 60% of itself, and typically moves a centre by 0.1 eV, or by 0.3 for an early metal's d and 0.7 for a metal's p."}, "notes": ["Our DFT code projects the states on free atoms' orbitals, made orthogonal by Löwdin's method, and our own script averages over energy, so counts and shares are approximate.", "A shell's centre is the mean energy of the middle 80% of its filled states, over all its element's atoms, and its marks are the means around their 10% and 90% points. Its count includes its share of the bonds, so a formally empty shell has one too.", "Energies are from the valence-band top, and states are counted down to −12 eV, or −17 for Ba 5p, Bi 6s, Bi 6p and S 3p. A shell may have gaps between its marks, so its centre is a mean and needn't be a level. Weight in a distant band can pull a mark far out, and the centre too.", "The shares of the highest filled and the lowest empty state are means over any states that are degenerate with them. Those within 0.3 eV can differ, since a flatter band nearby can outweigh that state.", "The rest of the states lies in shells that aren't named, such as most elements' outer s, or in no orbital, as between the atoms. Most metals' empty p shells aren't projected on, so their neighbours' counts and shares take in part of that weight.", "The empty d shell of Ba is projected on for the shares, and not for the counts.", "The d shell of Ba is wide enough to take in part of the neighbours' states, so its weight in the filled states can be too high.", "These states are calculated without spin–orbit coupling, which would split Ba 5p and Bi 6p.", "The remaining notes are on the crystal's structure and ground state.", "Without spin–orbit coupling, the gap in r²SCAN+rVV10 of a compound of Pb, Bi or Po can be far wider than the real one, as it is in PbTe and Bi₂Te₃.", "r²SCAN+rVV10 can choose the wrong magnetic order, or give one to a crystal that really has none."], "caution": "The crystal's structure or ground state is in some doubt; see the notes after the results.", "structure": {"cell": {"a": 4.206, "b": 17.775, "c": 12.738}, "sites": [["Ba", "4a", 0, 0.1173, 0], ["Ba", "4a", 0, 0.1327, 0.3562], ["Bi", "4a", 0, 0.1993, 0.6603], ["Mn", "4a", 0, 0.4523, 0.2642], ["S", "4a", 0, 0.0198, 0.6947], ["S", "4a", 0, 0.2971, 0.0168], ["S", "4a", 0, 0.3232, 0.3167], ["S", "4a", 0, 0.3437, 0.6764], ["S", "4a", 0, 0.4932, 0.9206]], "relaxed_in": "r²SCAN+rVV10", "starting_structure": "a calculated one from the Alexandria database"}, "values": {"filled_shells": {"Ba 5p": {"electrons_per_atom": 6.0, "centre_eV": -12.05, "lower_mark_eV": -13.0, "upper_mark_eV": -11.1}, "Bi 6s": {"electrons_per_atom": 1.9, "centre_eV": -9.89, "lower_mark_eV": -13.5, "upper_mark_eV": -2.9}, "Bi 6p": {"electrons_per_atom": 2.2, "centre_eV": null, "lower_mark_eV": null, "upper_mark_eV": -2.1}, "Mn 3d": {"electrons_per_atom": 5.4, "centre_eV": -2.71, "lower_mark_eV": -4.0, "upper_mark_eV": -0.6}, "S 3p": {"electrons_per_atom": 5.0, "centre_eV": -2.07, "lower_mark_eV": -3.9, "upper_mark_eV": -0.7}}, "shares_within_0.3_eV_of_the_valence_band_top_percent": {"S 3p": 64, "Mn 3d": 26, "Ba 5d": 3, "Bi 6s": 2, "Bi 6p": 1, "the rest": 4}, "shares_within_0.3_eV_of_the_conduction_band_bottom_percent": {"S 3p": 60, "Mn 3d": 32, "Ba 5d": 2, "the rest": 5}, "shares_of_the_highest_filled_state_percent": {"S 3p": 65, "Mn 3d": 28, "Ba 5d": 3, "the rest": 4}, "shares_of_the_lowest_empty_state_percent": {"S 3p": 59, "Mn 3d": 32, "Ba 5d": 3, "the rest": 6}}, "ground_state": {"method": "r²SCAN+rVV10", "program": "our DFT code", "energy_above_hull_meV_per_atom": 43, "magnetic_order": "antiferromagnetic"}, "notes_on_the_results": {"notes": ["Part of Bi 6p lies far down, among the s bands, which pull its lower mark down to −11.9 eV, and can pull its centre too, which comes out at −4.21 eV, so neither is given as a value.", "The highest energy at which Ba 5p holds most of the states is −11.74 eV, with no empty range between that and the next filled states.", "The remaining notes are on the crystal's structure and ground state.", "Against the structure on which the magnetic orders were first compared, the lowest one's relaxation shifts atoms by up to 0.09 Å.", "The ground state's band edges weren't searched for again with spin–orbit coupling, so its gap with that may be too wide."]}, "run_times": {"this_property": ["Our DFT code, r²SCAN+rVV10 single point with density of states, 2 runs (36 atoms, 48 k-points, 245-point k-mesh for the density of states, spin-polarised): 9.2 to 10 min each on 16 vCPUs (AMD EPYC).", "Of these, the runs added for the analysis of the shells (methods run: r²SCAN+rVV10) used 2.4 vCPU-hours.", "Of these, the runs added for the analysis of the band edges (methods run: r²SCAN+rVV10) used 2.7 vCPU-hours.", "A calculation may also rest on runs that weren't added for it."]}}